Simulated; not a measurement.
{"formula": "AgCd2GaSe4", "space_group": "I-42m", "property": "point defect", "of": {"defect": "In on Cd's site"}, "method": {"name": "DD-RSH-CAM supercell at one k-point, with the atoms held where r²SCAN+rVV10 left them after a search in PBEsol, and corrected for its size", "program": "VASP 6.6.1, with our DFT code for the band gap and the permittivities, and pydefect 0.10.1 for the correction", "known_error": "Seventeen donors' levels were 0.19 eV from measured ones on average, but the six deeper than 0.1 eV were 0.4 off and the worst 1.7."}, "notes": ["Charges from +1 to −1 were calculated, in a supercell of 48 atoms whose images lie 11.2 Å apart. There, at one mean-value k-point, away from Γ, VASP relaxed nine defect structures with PBEsol, and then, with r²SCAN+rVV10, the best at each charge that the defect held. A relaxation stops, often at its first step in the second functional, once it is predicted to gain under 4 meV more in the first or 8 meV in the second, and that gain is counted. One that runs out of steps may have up to 50 meV left. The size correction (after Kumagai and Oba) uses a static permittivity of 10.1 to 10.2 by axis.", "Only the nearest neighbours are listed, so longer bonds may be left out.", "A shallow level's depth isn't the hybrid's own, since the model takes its mass and permittivity from the study in r²SCAN.", "The remaining notes are on the crystal's structure and ground state.", "r²SCAN+rVV10 puts Cu's and Ag's filled d levels too high, so such a compound's gap is typically 0.6 to 1.1 eV too narrow, and can close."], "values": {"host_band_gap_eV": 1.94, "stable_charges": [1, 0], "transition_levels": [{"charges": "+1/0", "above_valence_band_eV": 1.92, "below_conduction_band_eV": 0.01, "kind": "shallow donor"}]}, "structure": {"cell": {"a": 6.053, "c": 11.533}, "sites": [["Ag", "2a", 0, 0, 0], ["Cd", "4d", 0, 0.5, 0.25], ["Ga", "2b", 0, 0, 0.5], ["Se", "8i", 0.2334, 0.2334, 0.383]], "relaxed_in": "r²SCAN+rVV10", "starting_structure": "a calculated one from the Alexandria database"}, "ground_state": {"method": "r²SCAN+rVV10", "program": "our DFT code", "energy_above_hull_meV_per_atom": 2, "magnetic_order": "none"}, "notes_on_the_results": {"notes": ["VASP then ran DD-RSH-CAM on three of the defect's structures and on the perfect cell, with the atoms held. Those are the states that were stable in r²SCAN or might become so, and the hybrid hasn't tested any other charge. The valence-band top is the perfect cell's highest level, moved by r²SCAN's step from its k-point to the true top, and the gap of 1.9 eV is DD-RSH-CAM's by our DFT code. DD-RSH-CAM's share of exact exchange falls from 100% at short range to 14% at long range, which is the inverse of the crystal's electronic permittivity, and is half way between at 0.4 Å.", "As the Fermi level rises through the gap, the defect's charge goes from +1 to 0. (+1/0) is shallow: no deeper state of its electron was found, and a hydrogen-like model with a calculated band mass of 0.11 free-electron masses binds it by roughly 0.015 eV. No negative state was found to be stable in the gap.", "Counting from the valence-band top, the study from r²SCAN+rVV10's energies, in HSE06's gap of 1.4 eV, has (+1/0) shallow, about 0.015 eV from the conduction-band bottom by a hydrogen-like model.", "At a charge of +1, it has 4 Se at 2.59 Å, where Cd had 4 Se at 2.64 Å.", "At a charge of −1 the extra electrons spread widely from each of the search's usual starting structures that settled in PBEsol, whose conduction band lies too low. So two distorted starting structures were relaxed again at a k-point where that band lies 0.64 eV higher. The lowest structure that kept those electrons localised was relaxed in r²SCAN+rVV10 at the usual k-point, and kept them there too."]}, "run_times": {"this_property": ["Our DFT code, r²SCAN DFPT permittivity and Born charges with their ground state (8 atoms, 5×5×5 k-mesh, further k-points of its own for the field's response): 40 s on 16 vCPUs (AMD EPYC).", "Our DFT code, RPA@r²SCAN dielectric matrix at one q-point with its ground state (8 atoms, 4 k-points, 881 empty bands, 150 eV screening cutoff): 19 s on 16 vCPUs (AMD EPYC).", "Our DFT code, DD-RSH-CAM single point (8 atoms, 75 k-points): 60 s on 16 vCPUs (AMD EPYC).", "Our DFT code, DD-RSH-CAM's screened stand-in single point with band energies (8 atoms, 75 k-points, bands at 1 k-point): 71 s on 16 vCPUs (AMD EPYC).", "Our DFT code, r²SCAN single point, 2 runs (8 atoms): 9 s (75 k-points) and 14 s (200 k-points) on 4 vCPUs (AMD EPYC).", "Our DFT code, r²SCAN single point with band energies, 3 runs (8 atoms, 5×5×5 k-mesh): from 10 s (bands at 3 k-points) to 25 s (bands at 70 k-points) on 4 vCPUs (AMD EPYC), summing to 47 s.", "Our DFT code, HSE06 single point with band energies (8 atoms, 75 k-points, bands at 1 k-point): 47 s on 16 vCPUs (AMD EPYC).", "Our DFT code, r²SCAN DFPT Γ-point phonons, permittivity and Born charges with their ground state (8 atoms, 5×5×5 k-mesh, further k-points of its own for the field's response): 67 s on 16 vCPUs (AMD EPYC).", "pydefect, finite-size charge corrections, 11 runs: 2 to 3 s each on 4 vCPUs (AMD EPYC), summing to 28 s.", "Its runs, timed or not, include those on the perfect crystal, and the semilocal search for the defect's structures."]}}